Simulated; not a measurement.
{"formula": "NbVP", "space_group": "Pnma", "property": "dilute substitutional solute", "of": {"solute": "Ga"}, "method": {"name": "r²SCAN supercell, relaxed in a fixed cell and corrected for its strain", "program": "dft", "known_error": "In pure non-magnetic metals, plain r²SCAN missed 22 measured heats of solution by 0.13 eV on average and up to 0.5, 32 changes of volume by 0.6 Å³ and up to 3.8, with transition metals' the worst, and 18 bindings with a vacancy by 0.07 eV and up to 0.2, and all three heats at saturation were 0.3 to 0.7 eV too high; no compound was checked."}, "notes": ["One atom of Ga took the place of one of P or V or Nb in a supercell of 48 atoms that repeats every 9.3 Å, and the atoms were relaxed in the fixed cell. Each of three unlike sites was calculated."], "values": {"replaces": "P", "heat_of_solution_from_its_element_eV": -1.1, "chemical_potential_of_the_replaced_atom_for_that_heat_from_its_element_eV": -2.75, "heat_of_solution_at_saturation_eV": -0.21, "change_of_volume_Å3_per_solute_atom": 4.2}, "structure": {"cell": {"a": 6.39, "b": 3.403, "c": 7.693}, "sites": [["Nb", "4c", 0.039, 0.25, 0.1679], ["V", "4c", 0.1361, 0.25, 0.5573], ["P", "4c", 0.2604, 0.25, 0.8605]], "relaxed_in": "r²SCAN", "starting_structure": "a calculated one from the Materials Project"}, "ground_state": {"method": "r²SCAN", "program": "dft", "energy_above_hull_meV_per_atom": 0, "magnetic_order": "none"}, "notes_on_the_results": {"notes": ["Its heat of solution on P is −1.10 eV, counted from α-Ga (space group Cmce), so dissolving it gives off heat. That is for the growth of the host that favours the solute most, with a chemical potential, counted from the element at 0 K, of −2.75 eV for P, in equilibrium with solid NbV₂P from Alexandria and solid Nb₃P from the Materials Project. The heat would be 1.58 eV on V and 1.78 eV on Nb, in the growth that favours each. So those differences needn't be site preferences. The Ga prefers the site of P to that of V by 3.27 eV where the host is grown poorest in P, the site of P to that of V by 1.54 eV where it is poorest in V, and the site of P to that of V by 1.13 eV where it is poorest in Nb. At saturation the heat on P is −0.21 eV, with chemical potentials, counted from the elements at 0 K, of −0.32 eV for Ga and −2.17 eV for P, in equilibrium with solid Nb₃Ga₂ from the Materials Project and solid V₃Ga from our own calculations. That heat depends on how stable solid V₃Ga really is, for which only a predicted structure was used. With little or no cost even then, it may dissolve far beyond the dilute limit, or form a compound that isn't listed.", "With the Ga on P, relaxing moves the nearest atoms: 4 V by 0.06 Å outwards on average; 5 Nb by 0.05 Å outwards on average. The Ga ends 0.04 Å off the site, and as nearest neighbours has 4 V at 2.45 to 2.54 Å and 5 Nb at 2.62 to 2.77 Å. By the cell's stress and the host's bulk modulus, each atom of Ga would swell the crystal by 4.2 Å³, or 30% of a mean atom's volume. For the fixed cell's strain, 0.01 eV has been taken off its energy there. This state has no moments, and no run started with one on the solute.", "On V the Ga would change the volume by +2.1 Å³, and has 4 P at 2.48 to 2.56 Å, 2 V at 2.59 Å and 4 Nb at 2.78 to 2.90 Å. On Nb it would change the volume by +0.9 Å³, and has 5 P at 2.57 to 2.73 Å, 6 V at 2.69 to 3.28 Å and 2 Nb at 2.97 Å.", "No site between the atoms was calculated. Each cell was relaxed again after the Ga had been pushed 0.3 Å off its place, so that no symmetry could hold it. That gained no more than 0.02 eV. A lower form may still have been missed. Zero-point motion and the entropy of vibrations are left out."]}, "run_times": {"this_property": ["Choice of a supercell: 3 s on 16 vCPUs (AMD EPYC).", "r²SCAN single point, 9 runs: from 11 s (12 atoms, 864 k-points) to 1.8 min (48 atoms, 6×6×6 k-mesh) on 16 vCPUs (AMD EPYC), summing to 8.4 min.", "r²SCAN relaxation in a fixed cell, 9 runs (48 atoms, 3×3×3 k-mesh): from 29 s (4 steps) to 53 s (6 steps) on 16 vCPUs (AMD EPYC), summing to 5.9 min.", "Together these used 3.8 vCPU-hours.", "Its runs, timed or not, include those on the perfect crystal, but not any shared ones behind its elements' energies and its competing phases."]}}